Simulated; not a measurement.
{"formula": "C7H4Ag3O5P", "space_group": "P2_1/c", "property": "band gap", "method": {"name": "HSE06, without phonons or spin–orbit coupling, but for the values that name the coupling", "program": "dft", "known_error": "In our tests on 80 compounds of Cu or Ag, HSE06 missed the measured gap by 0.35 eV on average, and was usually too narrow."}, "notes": ["Coordinates of k are in the reciprocal axes of the conventional cell."], "caution": "The crystal's structure or ground state is in some doubt; see the notes after the results.", "values": {"band_gap_eV": 3.13, "gap_type": "indirect", "valence_top_at": "zone-boundary point k = (0, 0.5, 0)", "conduction_bottom_at": "Γ", "least_direct_gap_eV": 3.17, "least_direct_gap_at": "Γ", "band_gap_with_spin_orbit_eV": 3.11}, "structure": {"cell": {"a": 7.044, "b": 5.417, "c": 22.928, "beta": 93.61}, "sites": [["Ag", "4e", 0.0529, 0.18, 0.448], ["Ag", "4e", 0.2373, 0.6601, 0.432], ["Ag", "4e", 0.4448, 0.1996, 0.4541], ["H", "4e", 0.1148, 0.6716, 0.7678], ["H", "4e", 0.122, 0.7032, 0.6603], ["H", "4e", 0.3912, 0.5301, 0.264], ["H", "4e", 0.3893, 0.5086, 0.1558], ["C", "4e", 0.1744, -0.0241, 0.2429], ["C", "4e", 0.1769, -0.0392, 0.1826], ["C", "4e", 0.2501, 0.3025, 0.8367], ["C", "4e", 0.2517, 0.1815, 0.2721], ["C", "4e", 0.2534, 0.1523, 0.1507], ["C", "4e", 0.3301, 0.1275, 0.7406], ["C", "4e", 0.3296, 0.1412, 0.6802], ["P", "4e", 0.254, 0.132, 0.0722], ["O", "4e", 0.0705, 0.241, 0.5466], ["O", "4e", 0.1527, 0.0397, 0.3628], ["O", "4e", 0.2523, 0.64, 0.5543], ["O", "4e", 0.3462, 0.1318, 0.8623], ["O", "4e", 0.4325, 0.2303, 0.5543]], "relaxed_in": "r²SCAN+rVV10", "starting_structure": "a measured one from the Crystallography Open Database"}, "ground_state": {"method": "r²SCAN+rVV10", "program": "dft", "energy_above_hull_meV_per_atom": 256, "band_gap_eV": 2.01, "magnetic_order": "none"}, "notes_on_the_results": {"notes": ["The gap with spin–orbit coupling is HSE06's, less the 0.02 eV that the coupling takes from the gap in r²SCAN on this structure.", "The remaining notes are on the crystal's structure and ground state.", "Its cell's b ends 6% shorter than in the measured structure from which it began, which is beyond the usual error."]}, "run_times": {"this_property": ["HSE06 single point with band energies (80 atoms, 12 k-points, bands at 6 k-points): 2.4 min on 32 vCPUs (Intel Xeon).", "r²SCAN single point, 2 runs (80 atoms): 18 s (18 k-points) and 62 s (48 k-points) on 16 vCPUs (Intel Xeon).", "r²SCAN single point with band energies, 3 runs (80 atoms, 18 k-points): from 23 s (bands at 9 k-points) to 72 s (bands at 44 k-points) on 16 vCPUs (Intel Xeon), summing to 2.2 min.", "r²SCAN+SOC single point with band energies (80 atoms, 18 k-points, with a search for the band edges over many further k-points): 2.5 min on 16 vCPUs (Intel Xeon).", "Together these used 2.9 vCPU-hours.", "Of these, the runs added for a study of the band edges with spin–orbit coupling (methods run: r²SCAN, r²SCAN+SOC) used 96 vCPU-minutes.", "A calculation may also rest on runs that weren't added for it."]}}